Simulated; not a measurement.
{"formula": "La5PtCu2", "space_group": "I4/mcm", "property": "orbital make-up of the electronic states", "method": {"name": "r²SCAN, with Löwdin's projections of the states", "program": "our DFT code", "known_error": "In our tests on 61 crystals, our DFT code and VASP agreed within 0.05 eV on a centre and 1 point on a share nine times in ten, but another choice of orbitals often changes a share by 10 to 60% of itself, and typically moves a centre by 0.1 eV, or by 0.3 for an early metal's d and 0.7 for a metal's p."}, "notes": ["Our DFT code projects the states on free atoms' orbitals, made orthogonal by Löwdin's method, and our own script averages over energy, so counts and shares are approximate.", "A shell's centre is the mean energy of the middle 80% of its filled states, over all its element's atoms, and its marks are the means around their 10% and 90% points. Its count includes its share of the bonds, so a formally empty shell has one too.", "Energies are from the Fermi level, and states are counted down to −12 eV, or −17 for La 5d. A shell may have gaps between its marks, so its centre is a mean and needn't be a level. Weight in a distant band can pull a mark far out, and the centre too.", "Densities of states are of both spins, and are converged to about 5%, except beside narrow peaks and in dips. Those at the Fermi level are averaged over about 0.1 eV, so beside a steep edge they take in its tail.", "The rest of the states lies in shells that aren't named, such as most elements' outer s, or in no orbital, as between the atoms. Most metals' empty p shells aren't projected on, so their neighbours' counts and shares take in part of that weight.", "The d shell of La is wide enough to take in part of the neighbours' states, so its weight in the filled states and at the Fermi level can be too high.", "The f shell of La is empty in the free atom, so its count is mixed in from other states, and its weight in the filled states and at the Fermi level depends much on the projection.", "These states are calculated without spin–orbit coupling, which would split Pt 5d."], "caution": "The crystal's structure or ground state is in some doubt; see the notes after the results.", "values": {"filled_shells": {"La 5d": {"electrons_per_atom": 2.3, "centre_eV": -1.57, "lower_mark_eV": -3.9, "upper_mark_eV": -0.2}, "La 4f": {"electrons_per_atom": 0.1, "centre_eV": -1.49, "lower_mark_eV": -3.6, "upper_mark_eV": -0.2}, "Pt 5d": {"electrons_per_atom": 8.9, "centre_eV": -3.46, "lower_mark_eV": -3.7, "upper_mark_eV": -3.0}, "Cu 3d": {"electrons_per_atom": 9.7, "centre_eV": -3.16, "lower_mark_eV": -3.6, "upper_mark_eV": -2.6}}, "states_at_the_fermi_level_per_eV_per_atom": 0.79, "mean_states_per_eV_per_atom_in_ranges_from_the_fermi_level": {"−1.5 to 0 eV": 0.82, "−0.3 to 0 eV": 0.86, "0 to 0.3 eV": 1.19, "0 to 1.5 eV": 1.35}, "shares_at_the_fermi_level_percent": {"La 5d": 71, "La 4f": 7, "Cu 3d": 3, "Pt 5d": 2, "the rest": 17}, "states_at_the_fermi_level_per_eV_per_atom_of_its_element": {"La 5d": 0.9, "La 4f": 0.093, "Pt 5d": 0.13, "Cu 3d": 0.083}}, "structure": {"cell": {"a": 7.363, "c": 16.246}, "sites": [["La", "4c", 0, 0, 0], ["La", "16l", 0.1733, 0.6733, 0.1506], ["Pt", "4a", 0, 0, 0.25], ["Cu", "8h", 0.3841, 0.8841, 0]], "relaxed_in": "r²SCAN", "starting_structure": "a calculated one from the Alexandria database"}, "ground_state": {"method": "r²SCAN", "program": "our DFT code", "energy_above_hull_meV_per_atom": 59, "magnetic_order": "ferromagnetic", "kind_of_order_is_decided_in_this_method": false}, "notes_on_the_results": {"notes": ["Within 1.5 eV of the Fermi level the density of states, per eV and atom and averaged over about 0.1 eV, is highest (1.91) at the upper end of that range. Within 1.5 eV of the Fermi level it is lowest (0.29) at the lower end of that range.", "The remaining notes are on the crystal's structure and ground state.", "The magnetic order is undecided, since a rougher run with opposed spins, which are slight within the atomic spheres, ended near or below parallel spins and wasn't followed up. DFT often gives a metal weak moments that the real one lacks, so this one's may not be real."]}, "run_times": {"this_property": ["Our DFT code, r²SCAN single point with density of states (16 atoms, 6×6×6 k-mesh, 10×10×10 k-mesh for the density of states, spin-polarised): 3.8 min on 16 vCPUs (Intel Xeon)."]}}